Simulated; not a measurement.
{"material": "amorphous Mg₀.₆Ti₀.₄O₁.₄ on GaN", "family": "amorphous insulators on GaN and silicon carbide", "design": {"channel": "GaN", "host": "Mg", "guest": "Ti", "share": 0.4, "nitrogen": 0}, "what": "one periodic stack of amorphous Mg₀.₆Ti₀.₄O₁.₄ and GaN(0001), with two interfaces", "formula": "Ga120Mg30Ti20H18N120O79", "method": "Quenched from the melt with the learned potential PET-MAD, and partly relaxed in r²SCAN with the channel's inner planes held. The barriers use this stack's line-up, HSE06 edges for the channel, and dielectric-dependent PBE0 edges for the vibrating glass. The channel is two mirrored halves, whose backs are capped with hydrogen and face each other across a gap.", "check_against_measurements": {"summary": "Barriers for holes were compared with 18 photoemission values from three groups, mostly of simple oxides on GaN. A change of insulator within one group's values was 0.63 eV off, against 1.03 eV for predicting no change, but among the metal oxides alone it was hardly better than predicting no change. Barriers for electrons failed the same check (1.6 eV off, no better than no change), and oxynitrides, the interface's own dipole and the other properties are unchecked.", "properties": {"barrier for holes": {"bar": "missed, with an error in a change of 0.63 eV, where 0.5 was allowed and predicting no change gives 1.03", "least_change_taken_as_resolved": "0.65 eV"}}, "failed": {"barrier for electrons": "an error in a change of 1.63 eV, against a bar of 0.50 and 1.60 for predicting no change"}}, "known_limit": "Against 12 measured cases on GaN and SiC, ten of this method's conduction edges were within about 0.8 eV, as often high as low. MgO's was about 3 eV too low, and that of an oxide of Al and Ti 1.5 eV too high. So a change in the barrier for electrons between insulators was no better than predicting none.", "caveats": ["By our own rule, a cell is partly crystallised if its cations' strongest Bragg peak is over half a perfect crystal's. Glassy ones have 0.15 to 0.4 of it, and some lie between.", "The hybrid's gaps of these glasses can miss those of real films by about 2 eV either way. Silica's is 9.9 eV against a measured 8.9 (Afanas'ev and Stesmans, 2000), and MgO's barriers on GaN are 2.3 eV for holes and 0.1 for electrons, against a measured 1.2 and 2.8 (Supardan and colleagues, 2019)."], "why_null": "On GaN, this method put the conduction edge about 3 eV too low for MgO, and 1.5 eV too high for an oxide of Al and Ti, so it gives no barrier for electrons for insulators like those.", "against_photoemission": "This very pair wasn't compared. In the check's MgO on GaN, the insulator's conduction edge over the channel's valence edge is 2.91 eV below one group's measured value, and the barrier for holes is 1.12 eV above one group's measured value. This design may miss by another amount.", "quench_ps": 14.7, "partly_crystallised": false, "strongest_bragg_peak_of_the_cations": 0.482, "barriers_ev": {"electrons": null, "holes": 1.606}, "r2scan_gap_at_one_k_point_ev": 2.025, "largest_force_left_ev_angstrom": 0.067, "structure_from_learned_potential": {"lattice_angstrom": [[9.567, 5.524, 0.0], [-9.567, 5.524, 0.0], [0.0, 0.0, 45.934]], "sites_fractional": [["Ga", 0.0035, 0.5027, 0.6125], ["Ga", 0.1675, 0.8359, 0.6112], ["Ga", 0.0038, 0.0036, 0.6094], ["Ga", 0.1681, 0.3357, 0.6106], ["Ga", 0.3324, 0.6681, 0.6122], ["Ga", 0.3361, 0.1698, 0.6078], ["Ga", 0.5037, 0.5017, 0.6092], ["Ga", 0.6692, 0.8348, 0.6114], ["Ga", 0.5005, 0.0019, 0.6097], ["Ga", 0.6697, 0.3369, 0.6097], ["Ga", 0.8361, 0.6695, 0.6126], ["Ga", 0.8338, 0.1658, 0.6106], ["N", 0.1677, 0.6686, 0.5973], ["N", 0.333, 0.0008, 0.596], ["N", 0.1692, 0.1711, 0.5959], ["N", 0.3351, 0.5024, 0.5974], ["N", 0.5007, 0.8328, 0.5973], ["N", 0.5036, 0.336, 0.5955], ["N", 0.6703, 0.6692, 0.597], ["N", 0.8346, 0.0002, 0.5966], ["N", 0.669, 0.1694, 0.5965], ["N", 0.8375, 0.5037, 0.5976], ["N", 0.0007, 0.8346, 0.597], ["N", 0.0011, 0.3351, 0.5974], ["Ga", 0.1668, 0.6666, 0.5548], ["Ga", 0.3329, 0.9994, 0.5539], ["Ga", 0.1667, 0.1673, 0.5537], ["Ga", 0.3334, 0.5005, 0.5545], ["Ga", 0.4999, 0.8328, 0.5547], ["Ga", 0.5009, 0.3339, 0.5535], ["Ga", 0.668, 0.6677, 0.5545], ["Ga", 0.8331, 0.9998, 0.5542], ["Ga", 0.6672, 0.1671, 0.5541], ["Ga", 0.8346, 0.5011, 0.5548], ["Ga", 0.9999, 0.8328, 0.5545], ["Ga", 0.0001, 0.3338, 0.5547], ["N", 0.0, 0.5, 0.5404], ["N", 0.1667, 0.8333, 0.5404], ["N", 0.0, 0.0, 0.5404], ["N", 0.1667, 0.3333, 0.5404], ["N", 0.3333, 0.6667, 0.5404], ["N", 0.3333, 0.1667, 0.5404], ["N", 0.5, 0.5, 0.5404], ["N", 0.6667, 0.8333, 0.5404], ["N", 0.5, 0.0, 0.5404], ["N", 0.6667, 0.3333, 0.5404], ["N", 0.8333, 0.6667, 0.5404], ["N", 0.8333, 0.1667, 0.5404], ["Ga", 0.0, 0.5, 0.4977], ["Ga", 0.1667, 0.8333, 0.4977], ["Ga", 0.0, 0.0, 0.4977], ["Ga", 0.1667, 0.3333, 0.4977], ["Ga", 0.3333, 0.6667, 0.4977], ["Ga", 0.3333, 0.1667, 0.4977], ["Ga", 0.5, 0.5, 0.4977], ["Ga", 0.6667, 0.8333, 0.4977], ["Ga", 0.5, 0.0, 0.4977], ["Ga", 0.6667, 0.3333, 0.4977], ["Ga", 0.8333, 0.6667, 0.4977], ["Ga", 0.8333, 0.1667, 0.4977], ["N", 0.1667, 0.6667, 0.4838], ["N", 0.3333, 1.0, 0.4838], ["N", 0.1667, 0.1667, 0.4838], ["N", 0.3333, 0.5, 0.4838], ["N", 0.5, 0.8333, 0.4838], ["N", 0.5, 0.3333, 0.4838], ["N", 0.6667, 0.6667, 0.4838], ["N", 0.8333, 1.0, 0.4838], ["N", 0.6667, 0.1667, 0.4838], ["N", 0.8333, 0.5, 0.4838], ["N", 0.0, 0.8333, 0.4838], ["N", 1.0, 0.3333, 0.4838], ["Ga", 0.1667, 0.6667, 0.4412], ["Ga", 0.3333, 1.0, 0.4412], ["Ga", 0.1667, 0.1667, 0.4412], ["Ga", 0.3333, 0.5, 0.4412], ["Ga", 0.5, 0.8333, 0.4412], ["Ga", 0.5, 0.3333, 0.4412], ["Ga", 0.6667, 0.6667, 0.4412], ["Ga", 0.8333, 1.0, 0.4412], ["Ga", 0.6667, 0.1667, 0.4412], ["Ga", 0.8333, 0.5, 0.4412], ["Ga", 0.0, 0.8333, 0.4412], ["Ga", 1.0, 0.3333, 0.4412], ["N", 0.0, 0.5, 0.4273], ["N", 0.1667, 0.8333, 0.4273], ["N", 0.0, 0.0, 0.4273], ["N", 0.1667, 0.3333, 0.4273], ["N", 0.3333, 0.6667, 0.4273], ["N", 0.3333, 0.1667, 0.4273], ["N", 0.5, 0.5, 0.4273], ["N", 0.6667, 0.8333, 0.4273], ["N", 0.5, 0.0, 0.4273], ["N", 0.6667, 0.3333, 0.4273], ["N", 0.8333, 0.6667, 0.4273], ["N", 0.8333, 0.1667, 0.4273], ["Ga", 0.0, 0.5, 0.3847], ["Ga", 0.1667, 0.8333, 0.3847], ["Ga", 0.0, 0.0, 0.3847], ["Ga", 0.1667, 0.3333, 0.3847], ["Ga", 0.3333, 0.6667, 0.3847], ["Ga", 0.3333, 0.1667, 0.3847], ["Ga", 0.5, 0.5, 0.3847], ["Ga", 0.6667, 0.8333, 0.3847], ["Ga", 0.5, 0.0, 0.3847], ["Ga", 0.6667, 0.3333, 0.3847], ["Ga", 0.8333, 0.6667, 0.3847], ["Ga", 0.8333, 0.1667, 0.3847], ["N", 0.1667, 0.6667, 0.3707], ["N", 0.3333, 1.0, 0.3707], ["N", 0.1667, 0.1667, 0.3707], ["N", 0.3333, 0.5, 0.3707], ["N", 0.5, 0.8333, 0.3707], ["N", 0.5, 0.3333, 0.3707], ["N", 0.6667, 0.6667, 0.3707], ["N", 0.8333, 1.0, 0.3707], ["N", 0.6667, 0.1667, 0.3707], ["N", 0.8333, 0.5, 0.3707], ["N", 0.0, 0.8333, 0.3707], ["N", 1.0, 0.3333, 0.3707], ["H", 0.3333, 1.0, 0.3485], ["H", 0.1667, 0.1667, 0.3485], ["H", 0.3333, 0.5, 0.3485], ["H", 0.5, 0.8333, 0.3485], ["H", 0.6667, 0.6667, 0.3485], ["H", 0.6667, 0.1667, 0.3485], ["H", 0.8333, 0.5, 0.3485], ["H", 0.0, 0.8333, 0.3485], ["H", 1.0, 0.3333, 0.3485], ["Ga", 0.9982, 0.4989, 0.9991], ["Ga", 0.1656, 0.8344, 0.9987], ["Ga", 0.0007, 0.9982, 0.9985], ["Ga", 0.1604, 0.3318, 0.9993], ["Ga", 0.3339, 0.666, 0.9986], ["Ga", 0.3321, 0.1678, 0.0006], ["Ga", 0.4996, 0.4993, 0.0022], ["Ga", 0.6667, 0.8307, 0.0005], ["Ga", 0.4996, 0.9952, 0.0001], ["Ga", 0.6629, 0.3272, 0.0012], ["Ga", 0.8304, 0.6642, 0.0018], ["Ga", 0.8306, 0.1651, 0.9992], ["N", 0.1665, 0.6675, 0.0128], ["N", 0.3329, 0.9985, 0.0134], ["N", 0.1628, 0.165, 0.0139], ["N", 0.3311, 0.4992, 0.0137], ["N", 0.5003, 0.8303, 0.0141], ["N", 0.5, 0.3332, 0.0149], ["N", 0.6652, 0.6658, 0.0153], ["N", 0.8338, 0.9987, 0.0131], ["N", 0.6638, 0.161, 0.0146], ["N", 0.8311, 0.4969, 0.0142], ["N", 0.9994, 0.8316, 0.0136], ["N", 0.9951, 0.332, 0.014], ["Ga", 0.1669, 0.6669, 0.0557], ["Ga", 0.3334, 0.9996, 0.0561], ["Ga", 0.1657, 0.1664, 0.0561], ["Ga", 0.3326, 0.5001, 0.0563], ["Ga", 0.5, 0.8328, 0.0564], ["Ga", 0.5002, 0.3331, 0.057], ["Ga", 0.6666, 0.6668, 0.0572], ["Ga", 0.8339, 0.0001, 0.0559], ["Ga", 0.6667, 0.1657, 0.0566], ["Ga", 0.8336, 0.4995, 0.0565], ["Ga", 0.0007, 0.8338, 0.0562], ["Ga", 0.9993, 0.3331, 0.0562], ["N", 0.0, 0.5, 0.0705], ["N", 0.1667, 0.8333, 0.0705], ["N", 0.0, 0.0, 0.0705], ["N", 0.1667, 0.3333, 0.0705], ["N", 0.3333, 0.6667, 0.0705], ["N", 0.3333, 0.1667, 0.0705], ["N", 0.5, 0.5, 0.0705], ["N", 0.6667, 0.8333, 0.0705], ["N", 0.5, 0.0, 0.0705], ["N", 0.6667, 0.3333, 0.0705], ["N", 0.8333, 0.6667, 0.0705], ["N", 0.8333, 0.1667, 0.0705], ["Ga", 0.0, 0.5, 0.1131], ["Ga", 0.1667, 0.8333, 0.1131], ["Ga", 0.0, 0.0, 0.1131], ["Ga", 0.1667, 0.3333, 0.1131], ["Ga", 0.3333, 0.6667, 0.1131], ["Ga", 0.3333, 0.1667, 0.1131], ["Ga", 0.5, 0.5, 0.1131], ["Ga", 0.6667, 0.8333, 0.1131], ["Ga", 0.5, 0.0, 0.1131], ["Ga", 0.6667, 0.3333, 0.1131], ["Ga", 0.8333, 0.6667, 0.1131], ["Ga", 0.8333, 0.1667, 0.1131], ["N", 0.1667, 0.6667, 0.127], ["N", 0.3333, 1.0, 0.127], ["N", 0.1667, 0.1667, 0.127], ["N", 0.3333, 0.5, 0.127], ["N", 0.5, 0.8333, 0.127], ["N", 0.5, 0.3333, 0.127], ["N", 0.6667, 0.6667, 0.127], ["N", 0.8333, 1.0, 0.127], ["N", 0.6667, 0.1667, 0.127], ["N", 0.8333, 0.5, 0.127], ["N", 0.0, 0.8333, 0.127], ["N", 1.0, 0.3333, 0.127], ["Ga", 0.1667, 0.6667, 0.1696], ["Ga", 0.3333, 1.0, 0.1696], ["Ga", 0.1667, 0.1667, 0.1696], ["Ga", 0.3333, 0.5, 0.1696], ["Ga", 0.5, 0.8333, 0.1696], ["Ga", 0.5, 0.3333, 0.1696], ["Ga", 0.6667, 0.6667, 0.1696], ["Ga", 0.8333, 1.0, 0.1696], ["Ga", 0.6667, 0.1667, 0.1696], ["Ga", 0.8333, 0.5, 0.1696], ["Ga", 0.0, 0.8333, 0.1696], ["Ga", 1.0, 0.3333, 0.1696], ["N", 0.0, 0.5, 0.1836], ["N", 0.1667, 0.8333, 0.1836], ["N", 0.0, 0.0, 0.1836], ["N", 0.1667, 0.3333, 0.1836], ["N", 0.3333, 0.6667, 0.1836], ["N", 0.3333, 0.1667, 0.1836], ["N", 0.5, 0.5, 0.1836], ["N", 0.6667, 0.8333, 0.1836], ["N", 0.5, 0.0, 0.1836], ["N", 0.6667, 0.3333, 0.1836], ["N", 0.8333, 0.6667, 0.1836], ["N", 0.8333, 0.1667, 0.1836], ["Ga", 0.0, 0.5, 0.2262], ["Ga", 0.1667, 0.8333, 0.2262], ["Ga", 0.0, 0.0, 0.2262], ["Ga", 0.1667, 0.3333, 0.2262], ["Ga", 0.3333, 0.6667, 0.2262], ["Ga", 0.3333, 0.1667, 0.2262], ["Ga", 0.5, 0.5, 0.2262], ["Ga", 0.6667, 0.8333, 0.2262], ["Ga", 0.5, 0.0, 0.2262], ["Ga", 0.6667, 0.3333, 0.2262], ["Ga", 0.8333, 0.6667, 0.2262], ["Ga", 0.8333, 0.1667, 0.2262], ["N", 0.1667, 0.6667, 0.2401], ["N", 0.3333, 1.0, 0.2401], ["N", 0.1667, 0.1667, 0.2401], ["N", 0.3333, 0.5, 0.2401], ["N", 0.5, 0.8333, 0.2401], ["N", 0.5, 0.3333, 0.2401], ["N", 0.6667, 0.6667, 0.2401], ["N", 0.8333, 1.0, 0.2401], ["N", 0.6667, 0.1667, 0.2401], ["N", 0.8333, 0.5, 0.2401], ["N", 0.0, 0.8333, 0.2401], ["N", 1.0, 0.3333, 0.2401], ["H", 0.3333, 1.0, 0.2623], ["H", 0.1667, 0.1667, 0.2623], ["H", 0.3333, 0.5, 0.2623], ["H", 0.5, 0.8333, 0.2623], ["H", 0.6667, 0.6667, 0.2623], ["H", 0.6667, 0.1667, 0.2623], ["H", 0.8333, 0.5, 0.2623], ["H", 0.0, 0.8333, 0.2623], ["H", 1.0, 0.3333, 0.2623], ["O", 0.7025, 0.6809, 0.8634], ["O", 0.8311, 0.1586, 0.6508], ["Mg", 0.5022, 0.8382, 0.6694], ["O", 0.8709, 0.5479, 0.8676], ["Mg", 0.7342, 0.3574, 0.8792], ["Mg", 0.0622, 0.6132, 0.88], ["O", 0.5108, 0.1357, 0.9147], ["O", 0.3456, 0.3264, 0.692], ["O", 0.0467, 0.8896, 0.7536], ["O", 0.6734, 0.8349, 0.652], ["Mg", 0.9878, 0.3212, 0.67], ["Mg", 0.8427, 0.0063, 0.937], ["O", 0.4983, 0.3321, 0.7501], ["Mg", 0.5404, 0.1982, 0.7691], ["Ti", 0.8134, 0.3065, 0.7342], ["O", 0.663, 0.8096, 0.9596], ["Mg", 0.3505, 0.1889, 0.7213], ["Ti", 0.6658, 0.172, 0.9358], ["O", 0.4518, 0.0095, 0.8521], ["Mg", 0.3225, 0.3339, 0.9462], ["Ti", 0.8177, 0.6598, 0.8871], ["Ti", 0.0089, 0.0205, 0.7276], ["Ti", 0.165, 0.1701, 0.6732], ["O", 0.7874, 0.6719, 0.7535], ["O", 0.5035, 0.5042, 0.9609], ["Ti", 0.6118, 0.1361, 0.8338], ["O", 0.8919, 0.8874, 0.7009], ["O", 0.3279, 0.6628, 0.6529], ["O", 0.3761, 0.0457, 0.7475], ["Mg", 0.9724, 0.6749, 0.7413], ["Mg", 0.0085, 0.8317, 0.6757], ["O", 0.1594, 0.3406, 0.9601], ["O", 0.9472, 0.7726, 0.8074], ["Ti", 0.4919, 0.83, 0.933], ["O", 0.9883, 0.9738, 0.9583], ["O", 0.1694, 0.8511, 0.9571], ["O", 0.4946, 0.1817, 0.6941], ["Mg", 0.1626, 0.6714, 0.9392], ["Ti", 0.9039, 0.1705, 0.8715], ["O", 0.4299, 0.4335, 0.8216], ["O", 0.5002, 0.5576, 0.7522], ["Mg", 0.2288, 0.396, 0.8326], ["O", 0.997, 0.5068, 0.959], ["Mg", 0.8387, 0.9994, 0.6722], ["O", 0.0096, 0.67, 0.7], ["O", 0.7191, 0.8286, 0.7939], ["O", 0.497, 0.6653, 0.6962], ["O", 0.3193, 0.1809, 0.7955], ["O", 0.0265, 0.166, 0.6975], ["O", 0.8486, 0.8259, 0.9118], ["O", 0.2146, 0.4309, 0.7903], ["O", 0.5716, 0.2399, 0.8087], ["O", 0.0731, 0.6195, 0.7777], ["O", 0.3439, 0.1826, 0.6484], ["Ti", 0.0404, 0.8822, 0.9297], ["Ti", 0.1318, 0.4932, 0.7657], ["Mg", 0.3977, 0.1122, 0.8804], ["O", 0.0212, 0.0237, 0.6496], ["Ti", 0.8614, 0.8208, 0.778], ["O", 0.3378, 0.1809, 0.9615], ["Ti", 0.447, 0.6657, 0.7333], ["O", 0.8268, 0.9941, 0.8606], ["Mg", 0.3357, 0.0053, 0.6698], ["O", 0.6626, 0.3403, 0.6507], ["O", 0.8239, 0.1589, 0.9588], ["O", 0.6462, 0.4976, 0.6983], ["O", 0.1396, 0.5236, 0.9075], ["O", 0.0111, 0.5022, 0.653], ["Mg", 0.378, 0.8089, 0.8596], ["O", 0.8815, 0.9954, 0.7553], ["O", 0.7746, 0.2247, 0.8574], ["Mg", 0.1691, 0.6867, 0.674], ["O", 0.5431, 0.7965, 0.8515], ["O", 0.9752, 0.1679, 0.908], ["O", 0.6597, 0.9711, 0.9158], ["O", 0.6966, 0.533, 0.9135], ["Mg", 0.5197, 0.6119, 0.8449], ["Ti", 0.6394, 0.5009, 0.7378], ["Ti", 0.2315, 0.0296, 0.7706], ["O", 0.6634, 0.1414, 0.7482], ["Ti", 0.3164, 0.5441, 0.9001], ["O", 0.8327, 0.3239, 0.6953], ["O", 0.1844, 0.0392, 0.6951], ["O", 0.3567, 0.8612, 0.6987], ["Ti", 0.0961, 0.7403, 0.8106], ["O", 0.4989, 0.0045, 0.6492], ["O", 0.1687, 0.7127, 0.8445], ["Mg", 0.6793, 0.8362, 0.8851], ["O", 0.1699, 0.8426, 0.6514], ["O", 0.8382, 0.6724, 0.653], ["O", 0.1921, 0.1555, 0.7475], ["Ti", 0.5017, 0.3284, 0.6713], ["O", 0.3229, 0.5509, 0.8613], ["O", 0.1698, 0.3377, 0.652], ["Mg", 0.8198, 0.4862, 0.9419], ["O", 0.6716, 0.307, 0.9616], ["Mg", 0.6996, 0.9141, 0.8284], ["Mg", 0.854, 0.5149, 0.6752], ["Ti", 0.6506, 0.644, 0.9417], ["O", 0.6637, 0.0466, 0.8076], ["O", 0.2973, 0.375, 0.9061], ["O", 0.8092, 0.3196, 0.9151], ["Ti", 0.4306, 0.2712, 0.8314], ["O", 0.5104, 0.4955, 0.6496], ["O", 0.7806, 0.4446, 0.7447], ["O", 0.2548, 0.572, 0.7354], ["O", 0.8005, 0.6443, 0.9619], ["Mg", 0.6993, 0.9839, 0.7694], ["O", 0.518, 0.6758, 0.9136], ["O", 0.5558, 0.2855, 0.8603], ["Ti", 0.4983, 0.9772, 0.7223], ["O", 0.2888, 0.1805, 0.857], ["O", 0.3592, 0.792, 0.9054], ["O", 0.6356, 0.0061, 0.6974], ["Mg", 0.3554, 0.3655, 0.7754], ["O", 0.2298, 0.9002, 0.7976], ["O", 0.9777, 0.3449, 0.7511], ["O", 0.0722, 0.2579, 0.8542], ["O", 0.52, 0.8507, 0.7468], ["O", 0.1836, 0.0207, 0.9096], ["O", 0.3418, 0.6953, 0.9588], ["Mg", 0.3514, 0.5017, 0.6695], ["Mg", 0.6689, 0.6674, 0.6719], ["Mg", 0.3482, 0.0331, 0.9423], ["O", 0.501, 0.988, 0.9591], ["Mg", 0.0034, 0.3373, 0.9364], ["O", 0.0121, 0.7121, 0.9112], ["Mg", 0.6662, 0.1669, 0.6698], ["Mg", 0.1612, 0.1898, 0.8873]]}, "structure_after_r2scan": {"lattice_angstrom": [[9.567, 5.524, 0.0], [-9.567, 5.524, 0.0], [0.0, 0.0, 45.934]], "sites_fractional": [["Ga", 0.0037, 0.5027, 0.6125], ["Ga", 0.1679, 0.8361, 0.6112], ["Ga", 0.0042, 0.0038, 0.6095], ["Ga", 0.1682, 0.3358, 0.6108], ["Ga", 0.3329, 0.6683, 0.6123], ["Ga", 0.3367, 0.1703, 0.6079], ["Ga", 0.5044, 0.5022, 0.6094], ["Ga", 0.6696, 0.8351, 0.6116], ["Ga", 0.5006, 0.002, 0.6099], ["Ga", 0.6698, 0.3372, 0.6099], ["Ga", 0.8363, 0.6696, 0.6126], ["Ga", 0.8337, 0.1658, 0.6107], ["N", 0.1682, 0.6688, 0.5974], ["N", 0.3334, 0.0014, 0.5961], ["N", 0.1697, 0.1715, 0.5961], ["N", 0.3355, 0.5026, 0.5975], ["N", 0.5013, 0.8333, 0.5975], ["N", 0.5042, 0.3366, 0.5956], ["N", 0.6707, 0.6696, 0.5971], ["N", 0.8351, 0.0007, 0.5967], ["N", 0.6691, 0.1697, 0.5967], ["N", 0.8378, 0.5039, 0.5977], ["N", 0.0012, 0.8351, 0.5971], ["N", 0.0013, 0.335, 0.5975], ["Ga", 0.1669, 0.6668, 0.5549], ["Ga", 0.333, 0.9994, 0.5539], ["Ga", 0.1667, 0.1676, 0.5538], ["Ga", 0.3334, 0.5006, 0.5546], ["Ga", 0.5001, 0.8327, 0.5548], ["Ga", 0.501, 0.334, 0.5536], ["Ga", 0.668, 0.6677, 0.5546], ["Ga", 0.8331, 0.9999, 0.5543], ["Ga", 0.6671, 0.1671, 0.5543], ["Ga", 0.8346, 0.5012, 0.5549], ["Ga", 0.9999, 0.833, 0.5546], ["Ga", 0.0001, 0.3339, 0.5548], ["N", 0.0, 0.5, 0.5404], ["N", 0.1667, 0.8333, 0.5404], ["N", 0.0, 0.0, 0.5404], ["N", 0.1667, 0.3333, 0.5404], ["N", 0.3333, 0.6667, 0.5404], ["N", 0.3333, 0.1667, 0.5404], ["N", 0.5, 0.5, 0.5404], ["N", 0.6667, 0.8333, 0.5404], ["N", 0.5, 0.0, 0.5404], ["N", 0.6667, 0.3333, 0.5404], ["N", 0.8333, 0.6667, 0.5404], ["N", 0.8333, 0.1667, 0.5404], ["Ga", 0.0, 0.5, 0.4977], ["Ga", 0.1667, 0.8333, 0.4977], ["Ga", 0.0, 0.0, 0.4977], ["Ga", 0.1667, 0.3333, 0.4977], ["Ga", 0.3333, 0.6667, 0.4977], ["Ga", 0.3333, 0.1667, 0.4977], ["Ga", 0.5, 0.5, 0.4977], ["Ga", 0.6667, 0.8333, 0.4977], ["Ga", 0.5, 0.0, 0.4977], ["Ga", 0.6667, 0.3333, 0.4977], ["Ga", 0.8333, 0.6667, 0.4977], ["Ga", 0.8333, 0.1667, 0.4977], ["N", 0.1667, 0.6667, 0.4838], ["N", 0.3333, 1.0, 0.4838], ["N", 0.1667, 0.1667, 0.4838], ["N", 0.3333, 0.5, 0.4838], ["N", 0.5, 0.8333, 0.4838], ["N", 0.5, 0.3333, 0.4838], ["N", 0.6667, 0.6667, 0.4838], ["N", 0.8333, 1.0, 0.4838], ["N", 0.6667, 0.1667, 0.4838], ["N", 0.8333, 0.5, 0.4838], ["N", 0.0, 0.8333, 0.4838], ["N", 1.0, 0.3333, 0.4838], ["Ga", 0.1667, 0.6667, 0.4412], ["Ga", 0.3333, 1.0, 0.4412], ["Ga", 0.1667, 0.1667, 0.4412], ["Ga", 0.3333, 0.5, 0.4412], ["Ga", 0.5, 0.8333, 0.4412], ["Ga", 0.5, 0.3333, 0.4412], ["Ga", 0.6667, 0.6667, 0.4412], ["Ga", 0.8333, 1.0, 0.4412], ["Ga", 0.6667, 0.1667, 0.4412], ["Ga", 0.8333, 0.5, 0.4412], ["Ga", 0.0, 0.8333, 0.4412], ["Ga", 1.0, 0.3333, 0.4412], ["N", 0.0, 0.5, 0.4273], ["N", 0.1667, 0.8333, 0.4273], ["N", 0.0, 0.0, 0.4273], ["N", 0.1667, 0.3333, 0.4273], ["N", 0.3333, 0.6667, 0.4273], ["N", 0.3333, 0.1667, 0.4273], ["N", 0.5, 0.5, 0.4273], ["N", 0.6667, 0.8333, 0.4273], ["N", 0.5, 0.0, 0.4273], ["N", 0.6667, 0.3333, 0.4273], ["N", 0.8333, 0.6667, 0.4273], ["N", 0.8333, 0.1667, 0.4273], ["Ga", 0.0, 0.5, 0.3847], ["Ga", 0.1667, 0.8333, 0.3847], ["Ga", 0.0, 0.0, 0.3847], ["Ga", 0.1667, 0.3333, 0.3847], ["Ga", 0.3333, 0.6667, 0.3847], ["Ga", 0.3333, 0.1667, 0.3847], ["Ga", 0.5, 0.5, 0.3847], ["Ga", 0.6667, 0.8333, 0.3847], ["Ga", 0.5, 0.0, 0.3847], ["Ga", 0.6667, 0.3333, 0.3847], ["Ga", 0.8333, 0.6667, 0.3847], ["Ga", 0.8333, 0.1667, 0.3847], ["N", 0.1667, 0.6667, 0.3707], ["N", 0.3333, 1.0, 0.3707], ["N", 0.1667, 0.1667, 0.3707], ["N", 0.3333, 0.5, 0.3707], ["N", 0.5, 0.8333, 0.3707], ["N", 0.5, 0.3333, 0.3707], ["N", 0.6667, 0.6667, 0.3707], ["N", 0.8333, 1.0, 0.3707], ["N", 0.6667, 0.1667, 0.3707], ["N", 0.8333, 0.5, 0.3707], ["N", 0.0, 0.8333, 0.3707], ["N", 1.0, 0.3333, 0.3707], ["H", 0.3333, 1.0, 0.3485], ["H", 0.1667, 0.1667, 0.3485], ["H", 0.3333, 0.5, 0.3485], ["H", 0.5, 0.8333, 0.3485], ["H", 0.6667, 0.6667, 0.3485], ["H", 0.6667, 0.1667, 0.3485], ["H", 0.8333, 0.5, 0.3485], ["H", 0.0, 0.8333, 0.3485], ["H", 1.0, 0.3333, 0.3485], ["Ga", 0.9973, 0.4982, 0.9992], ["Ga", 0.1647, 0.8337, 0.9988], ["Ga", 0.9997, 0.9974, 0.9987], ["Ga", 0.1596, 0.3313, 0.9993], ["Ga", 0.3333, 0.6656, 0.9986], ["Ga", 0.3314, 0.1676, 0.0007], ["Ga", 0.4987, 0.4987, 0.0023], ["Ga", 0.6656, 0.8295, 0.0004], ["Ga", 0.4991, 0.9946, 0.0001], ["Ga", 0.6624, 0.3266, 0.0014], ["Ga", 0.8296, 0.6636, 0.0017], ["Ga", 0.8297, 0.1642, 0.9992], ["N", 0.1659, 0.6669, 0.0127], ["N", 0.3326, 0.9982, 0.0132], ["N", 0.1623, 0.1646, 0.0139], ["N", 0.3304, 0.4988, 0.0137], ["N", 0.4997, 0.8298, 0.014], ["N", 0.4996, 0.3327, 0.0149], ["N", 0.6646, 0.6651, 0.0153], ["N", 0.8328, 0.9979, 0.013], ["N", 0.6633, 0.1605, 0.0146], ["N", 0.8305, 0.4964, 0.0141], ["N", 0.9987, 0.831, 0.0136], ["N", 0.9944, 0.3314, 0.0139], ["Ga", 0.1667, 0.6669, 0.0557], ["Ga", 0.3333, 0.9996, 0.056], ["Ga", 0.1656, 0.1665, 0.0561], ["Ga", 0.3323, 0.5, 0.0562], ["Ga", 0.4999, 0.8327, 0.0563], ["Ga", 0.5001, 0.3332, 0.057], ["Ga", 0.6665, 0.6668, 0.0572], ["Ga", 0.8337, 0.0001, 0.0559], ["Ga", 0.6665, 0.1655, 0.0566], ["Ga", 0.8334, 0.4994, 0.0565], ["Ga", 0.0005, 0.8337, 0.0562], ["Ga", 0.9992, 0.3331, 0.0561], ["N", 0.0, 0.5, 0.0705], ["N", 0.1667, 0.8333, 0.0705], ["N", 0.0, 0.0, 0.0705], ["N", 0.1667, 0.3333, 0.0705], ["N", 0.3333, 0.6667, 0.0705], ["N", 0.3333, 0.1667, 0.0705], ["N", 0.5, 0.5, 0.0705], ["N", 0.6667, 0.8333, 0.0705], ["N", 0.5, 0.0, 0.0705], ["N", 0.6667, 0.3333, 0.0705], ["N", 0.8333, 0.6667, 0.0705], ["N", 0.8333, 0.1667, 0.0705], ["Ga", 0.0, 0.5, 0.1131], ["Ga", 0.1667, 0.8333, 0.1131], ["Ga", 0.0, 0.0, 0.1131], ["Ga", 0.1667, 0.3333, 0.1131], ["Ga", 0.3333, 0.6667, 0.1131], ["Ga", 0.3333, 0.1667, 0.1131], ["Ga", 0.5, 0.5, 0.1131], ["Ga", 0.6667, 0.8333, 0.1131], ["Ga", 0.5, 0.0, 0.1131], ["Ga", 0.6667, 0.3333, 0.1131], ["Ga", 0.8333, 0.6667, 0.1131], ["Ga", 0.8333, 0.1667, 0.1131], ["N", 0.1667, 0.6667, 0.127], ["N", 0.3333, 1.0, 0.127], ["N", 0.1667, 0.1667, 0.127], ["N", 0.3333, 0.5, 0.127], ["N", 0.5, 0.8333, 0.127], ["N", 0.5, 0.3333, 0.127], ["N", 0.6667, 0.6667, 0.127], ["N", 0.8333, 1.0, 0.127], ["N", 0.6667, 0.1667, 0.127], ["N", 0.8333, 0.5, 0.127], ["N", 0.0, 0.8333, 0.127], ["N", 1.0, 0.3333, 0.127], ["Ga", 0.1667, 0.6667, 0.1696], ["Ga", 0.3333, 1.0, 0.1696], ["Ga", 0.1667, 0.1667, 0.1696], ["Ga", 0.3333, 0.5, 0.1696], ["Ga", 0.5, 0.8333, 0.1696], ["Ga", 0.5, 0.3333, 0.1696], ["Ga", 0.6667, 0.6667, 0.1696], ["Ga", 0.8333, 1.0, 0.1696], ["Ga", 0.6667, 0.1667, 0.1696], ["Ga", 0.8333, 0.5, 0.1696], ["Ga", 0.0, 0.8333, 0.1696], ["Ga", 1.0, 0.3333, 0.1696], ["N", 0.0, 0.5, 0.1836], ["N", 0.1667, 0.8333, 0.1836], ["N", 0.0, 0.0, 0.1836], ["N", 0.1667, 0.3333, 0.1836], ["N", 0.3333, 0.6667, 0.1836], ["N", 0.3333, 0.1667, 0.1836], ["N", 0.5, 0.5, 0.1836], ["N", 0.6667, 0.8333, 0.1836], ["N", 0.5, 0.0, 0.1836], ["N", 0.6667, 0.3333, 0.1836], ["N", 0.8333, 0.6667, 0.1836], ["N", 0.8333, 0.1667, 0.1836], ["Ga", 0.0, 0.5, 0.2262], ["Ga", 0.1667, 0.8333, 0.2262], ["Ga", 0.0, 0.0, 0.2262], ["Ga", 0.1667, 0.3333, 0.2262], ["Ga", 0.3333, 0.6667, 0.2262], ["Ga", 0.3333, 0.1667, 0.2262], ["Ga", 0.5, 0.5, 0.2262], ["Ga", 0.6667, 0.8333, 0.2262], ["Ga", 0.5, 0.0, 0.2262], ["Ga", 0.6667, 0.3333, 0.2262], ["Ga", 0.8333, 0.6667, 0.2262], ["Ga", 0.8333, 0.1667, 0.2262], ["N", 0.1667, 0.6667, 0.2401], ["N", 0.3333, 1.0, 0.2401], ["N", 0.1667, 0.1667, 0.2401], ["N", 0.3333, 0.5, 0.2401], ["N", 0.5, 0.8333, 0.2401], ["N", 0.5, 0.3333, 0.2401], ["N", 0.6667, 0.6667, 0.2401], ["N", 0.8333, 1.0, 0.2401], ["N", 0.6667, 0.1667, 0.2401], ["N", 0.8333, 0.5, 0.2401], ["N", 0.0, 0.8333, 0.2401], ["N", 1.0, 0.3333, 0.2401], ["H", 0.3333, 1.0, 0.2623], ["H", 0.1667, 0.1667, 0.2623], ["H", 0.3333, 0.5, 0.2623], ["H", 0.5, 0.8333, 0.2623], ["H", 0.6667, 0.6667, 0.2623], ["H", 0.6667, 0.1667, 0.2623], ["H", 0.8333, 0.5, 0.2623], ["H", 0.0, 0.8333, 0.2623], ["H", 1.0, 0.3333, 0.2623], ["O", 0.7032, 0.6765, 0.8634], ["O", 0.8297, 0.1586, 0.651], ["Mg", 0.5022, 0.8387, 0.6698], ["O", 0.8705, 0.5427, 0.8681], ["Mg", 0.7347, 0.3505, 0.878], ["Mg", 0.0627, 0.6124, 0.8799], ["O", 0.5073, 0.1316, 0.9148], ["O", 0.3436, 0.3266, 0.6918], ["O", 0.0506, 0.8908, 0.7533], ["O", 0.6739, 0.8356, 0.6521], ["Mg", 0.9862, 0.321, 0.6701], ["Mg", 0.8391, 0.0032, 0.9371], ["O", 0.4845, 0.3354, 0.7509], ["Mg", 0.561, 0.219, 0.7661], ["Ti", 0.8117, 0.2992, 0.7345], ["O", 0.6607, 0.807, 0.9596], ["Mg", 0.3491, 0.1915, 0.7214], ["Ti", 0.664, 0.1716, 0.9362], ["O", 0.451, 0.0003, 0.8523], ["Mg", 0.3207, 0.3329, 0.9461], ["Ti", 0.8171, 0.655, 0.8874], ["Ti", 0.0083, 0.0172, 0.7281], ["Ti", 0.1631, 0.1703, 0.6736], ["O", 0.7962, 0.6636, 0.7535], ["O", 0.5017, 0.5023, 0.9611], ["Ti", 0.605, 0.1269, 0.8329], ["O", 0.8909, 0.8848, 0.7007], ["O", 0.3285, 0.6632, 0.6531], ["O", 0.3838, 0.0556, 0.7479], ["Mg", 0.992, 0.6929, 0.7409], ["Mg", 0.008, 0.8323, 0.6753], ["O", 0.1569, 0.3385, 0.96], ["O", 0.9518, 0.7739, 0.8072], ["Ti", 0.4906, 0.8273, 0.9327], ["O", 0.9847, 0.9708, 0.9585], ["O", 0.1674, 0.8488, 0.9572], ["O", 0.4943, 0.1841, 0.6943], ["Mg", 0.1601, 0.6685, 0.9394], ["Ti", 0.9029, 0.166, 0.871], ["O", 0.4275, 0.4299, 0.8224], ["O", 0.5094, 0.5689, 0.7529], ["Mg", 0.2278, 0.3983, 0.8329], ["O", 0.9944, 0.5044, 0.959], ["Mg", 0.84, 0.9996, 0.6723], ["O", 0.0097, 0.6692, 0.6999], ["O", 0.7182, 0.82, 0.7937], ["O", 0.4991, 0.6668, 0.6962], ["O", 0.2978, 0.1811, 0.7966], ["O", 0.0239, 0.1645, 0.6975], ["O", 0.845, 0.8215, 0.912], ["O", 0.2177, 0.4393, 0.7905], ["O", 0.5483, 0.2174, 0.8069], ["O", 0.0789, 0.6263, 0.7762], ["O", 0.3454, 0.184, 0.6483], ["Ti", 0.0361, 0.8786, 0.93], ["Ti", 0.1339, 0.4968, 0.7652], ["Mg", 0.3999, 0.1069, 0.88], ["O", 0.0205, 0.0235, 0.6496], ["Ti", 0.8623, 0.8161, 0.778], ["O", 0.3362, 0.1799, 0.9615], ["Ti", 0.4468, 0.6656, 0.7331], ["O", 0.8314, 0.9899, 0.8602], ["Mg", 0.3351, 0.0059, 0.6702], ["O", 0.6621, 0.3406, 0.6508], ["O", 0.82, 0.1559, 0.9588], ["O", 0.6474, 0.497, 0.699], ["O", 0.1367, 0.5205, 0.9077], ["O", 0.0099, 0.5017, 0.653], ["Mg", 0.3788, 0.7999, 0.8595], ["O", 0.8792, 0.9886, 0.7557], ["O", 0.771, 0.2163, 0.8564], ["Mg", 0.169, 0.6868, 0.6739], ["O", 0.5472, 0.7933, 0.8515], ["O", 0.9713, 0.165, 0.9078], ["O", 0.6578, 0.9645, 0.9154], ["O", 0.694, 0.5303, 0.9137], ["Mg", 0.5196, 0.6072, 0.846], ["Ti", 0.6368, 0.5, 0.7385], ["Ti", 0.2357, 0.0357, 0.7712], ["O", 0.6673, 0.1321, 0.7482], ["Ti", 0.3136, 0.5424, 0.9004], ["O", 0.8319, 0.325, 0.6958], ["O", 0.1853, 0.0392, 0.6947], ["O", 0.3537, 0.8612, 0.6993], ["Ti", 0.1018, 0.7439, 0.81], ["O", 0.4973, 0.0044, 0.6494], ["O", 0.168, 0.71, 0.8438], ["Mg", 0.6822, 0.8332, 0.8852], ["O", 0.1701, 0.8427, 0.6513], ["O", 0.8381, 0.6723, 0.653], ["O", 0.1867, 0.1508, 0.7464], ["Ti", 0.5011, 0.3286, 0.6712], ["O", 0.3218, 0.5534, 0.8615], ["O", 0.169, 0.3375, 0.6521], ["Mg", 0.8175, 0.4838, 0.9418], ["O", 0.6699, 0.3061, 0.9617], ["Mg", 0.7025, 0.9103, 0.8283], ["Mg", 0.853, 0.5146, 0.6753], ["Ti", 0.6486, 0.6414, 0.9417], ["O", 0.6633, 0.04, 0.8074], ["O", 0.2953, 0.3731, 0.9058], ["O", 0.8056, 0.3163, 0.9149], ["Ti", 0.4245, 0.2632, 0.8312], ["O", 0.511, 0.4966, 0.6499], ["O", 0.7437, 0.4062, 0.748], ["O", 0.2538, 0.5674, 0.7342], ["O", 0.7995, 0.643, 0.9619], ["Mg", 0.697, 0.9771, 0.7694], ["O", 0.5158, 0.6708, 0.9135], ["O", 0.5566, 0.2775, 0.8586], ["Ti", 0.4955, 0.9754, 0.7231], ["O", 0.2883, 0.1739, 0.8578], ["O", 0.3568, 0.7849, 0.9049], ["O", 0.6315, 0.0048, 0.6976], ["Mg", 0.3573, 0.3734, 0.7772], ["O", 0.2362, 0.9042, 0.7972], ["O", 0.9777, 0.3473, 0.7517], ["O", 0.0728, 0.2568, 0.8543], ["O", 0.5158, 0.8472, 0.7471], ["O", 0.1778, 0.0179, 0.91], ["O", 0.3402, 0.6934, 0.9587], ["Mg", 0.3515, 0.5018, 0.6698], ["Mg", 0.6703, 0.6686, 0.6724], ["Mg", 0.3454, 0.0313, 0.9426], ["O", 0.5009, 0.9864, 0.959], ["Mg", 0.0011, 0.3348, 0.9363], ["O", 0.0109, 0.7099, 0.9112], ["Mg", 0.664, 0.1663, 0.6703], ["Mg", 0.1592, 0.1854, 0.8876]]}, "definitions": "The barrier for holes is the channel's valence edge less the insulator's, and that for electrons is the insulator's conduction edge less the channel's. By our own rule, the glass's valence edge passes over one filled level for every 20 anions, which in oxides usually puts it 0.2 to 0.7 eV under the highest, and with nitrogen can put it further. Its conduction edge passes over up to as many empty levels that are spread over fewer than ten atoms.", "run_times": ["r²SCAN and HSE06 on the channel's crystal (4 atoms): 11 s on 16 vCPUs (Intel Xeon).", "melt, quench and vibrations of the glass with PET-MAD, 6 runs (120 atoms): 4,976 to 8,808 s each on 4 vCPUs (AMD EPYC).", "r²SCAN relaxation of the glass in the DFT code, 6 runs (120 atoms): 245 to 860 s each on 16 vCPUs (AMD EPYC, Intel Xeon).", "levels of the glass in the DFT code, once with HSE06 and twice with dielectric-dependent PBE0, 6 runs (120 atoms): 356 to 1,437 s each on 16 vCPUs (AMD EPYC, Intel Xeon).", "melt and quench of the insulator on the channel with PET-MAD, 10 runs (297 atoms): 1,451 to 3,775 s each on 16 vCPUs (AMD EPYC).", "r²SCAN relaxation of the stack in the DFT code, 10 runs (387 atoms): 356 to 854 s each on 16 vCPUs (Intel Xeon)."]}